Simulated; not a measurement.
{"formula": "RaPb4Se5", "space_group": "Immm", "property": "Bader charges", "method": {"name": "r²SCAN+rVV10, with Bader's analysis of the density", "program": "our DFT code", "known_error": "In our tests on over 100 crystals, our DFT code's and VASP's mean charges of an element differed by 0.01 e in the median, and by about 0.3 e at most, in perchlorates, where our DFT code's match a calculation with all the electrons."}, "notes": ["Sites are numbered by element in the order of the structure's list, and are given only where an element's atoms differ by 0.05 e or more.", "A Bader charge is not an oxidation state: in a salt it's usually smaller, and in an alloy it also counts how the atoms share the space.", "Our own script averages the atoms' charges, and gives any maximum of the density on a bond between two like atoms of a non-metal or metalloid to those atoms.", "The values leave out spin–orbit coupling.", "The remaining notes are on the crystal's structure and ground state.", "Nearly all the compounds of Ra from which the hull is built are copies of like elements' compounds, so a missing competing phase is likelier than usual.", "Without spin–orbit coupling, the gap in r²SCAN+rVV10 of a compound of Pb, Bi or Po can be far wider than the real one, as it is in PbTe and Bi₂Te₃.", "With spin–orbit coupling a gap in r²SCAN+rVV10 is usually too narrow, so it needn't be nearer the real one than the gap without."], "values": {"mean_charges_e": {"Ra": 1.45, "Pb": 0.95, "Se": -1.05}, "charges_of_unlike_sites_e": {"Se1": -1.14, "Se2": -1.09, "Se3": -0.96}, "mean_basin_volumes_Å3": {"Ra": 30.5, "Pb": 26.7, "Se": 34.6}}, "structure": {"cell": {"a": 4.417, "b": 6.303, "c": 22.273}, "sites": [["Ra", "2a", 0, 0, 0], ["Pb", "4i", 0, 0, 0.2035], ["Pb", "4i", 0, 0, 0.3971], ["Se", "2d", 0.5, 0, 0.5], ["Se", "4j", 0.5, 0, 0.1106], ["Se", "4j", 0.5, 0, 0.3031]], "relaxed_in": "r²SCAN+rVV10", "starting_structure": "a guess, made by putting other elements into another crystal's structure, with its cell estimated from like compounds, by learned potentials and a fit to DFT's volumes"}, "ground_state": {"method": "r²SCAN+rVV10", "program": "our DFT code", "energy_above_hull_meV_per_atom": 28, "magnetic_order": "none"}, "run_times": {"this_property": ["Our DFT code, r²SCAN+rVV10 single point with Bader charges (10 atoms, 120 k-points): 73 s on 4 vCPUs (Intel Xeon)."]}}